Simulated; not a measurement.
{"formula": "Ag2SnCl4", "space_group": "I4_1/amd", "property": "orbital make-up of the electronic states", "method": {"name": "r²SCAN+rVV10, with Löwdin's projections of the states", "program": "our DFT code", "known_error": "In our tests on 61 crystals, our DFT code and VASP agreed within 0.05 eV on a centre and 1 point on a share nine times in ten, but another choice of orbitals often changes a share by 10 to 60% of itself, and typically moves a centre by 0.1 eV, or by 0.3 for an early metal's d and 0.7 for a metal's p."}, "notes": ["Our DFT code projects the states on free atoms' orbitals, made orthogonal by Löwdin's method, and our own script averages over energy, so counts and shares are approximate.", "A shell's centre is the mean energy of the middle 80% of its filled states, over all its element's atoms, and its marks are the means around their 10% and 90% points. Its count includes its share of the bonds, so a formally empty shell has one too.", "Energies are from the valence-band top, and states are counted down to −12 eV, or −17 for Sn 5s, Sn 5p and Cl 3p. A shell may have gaps between its marks, so its centre is a mean and needn't be a level. Weight in a distant band can pull a mark far out, and the centre too.", "The shares of the highest filled and the lowest empty state are means over any states that are degenerate with them. Those within 0.3 eV can differ, since a flatter band nearby can outweigh that state.", "The rest of the states lies in shells that aren't named, such as most elements' outer s, or in no orbital, as between the atoms. Most metals' empty p shells aren't projected on, so their neighbours' counts and shares take in part of that weight.", "These states are calculated without spin–orbit coupling, which would split Sn 5p.", "The remaining notes are on the crystal's structure and ground state.", "r²SCAN+rVV10 puts Cu's and Ag's filled d levels too high, so such a compound's gap is typically 1 to 2 eV too narrow, and can close."], "structure": {"origin_choice": 2, "cell": {"a": 8.869, "c": 8.459}, "sites": [["Ag", "8c", 0, 0, 0], ["Sn", "4b", 0, 0.25, 0.375], ["Cl", "16h", 0, 0.0612, 0.6945]], "relaxed_in": "r²SCAN+rVV10", "starting_structure": "a calculated one from the Alexandria database"}, "values": {"filled_shells": {"Ag 4d": {"electrons_per_atom": 9.9, "centre_eV": -1.99, "lower_mark_eV": -3.7, "upper_mark_eV": -0.6}, "Sn 5s": {"electrons_per_atom": 2.0, "centre_eV": -4.85, "lower_mark_eV": -7.4, "upper_mark_eV": -0.3}, "Sn 5p": {"electrons_per_atom": 1.3, "centre_eV": null, "lower_mark_eV": null, "upper_mark_eV": -1.3}, "Cl 3p": {"electrons_per_atom": 5.5, "centre_eV": -3.0, "lower_mark_eV": -4.6, "upper_mark_eV": -0.6}}, "shares_within_0.3_eV_of_the_valence_band_top_percent": {"Cl 3p": 52, "Ag 4d": 34, "Sn 5s": 12, "Sn 5p": 1, "the rest": 2}, "shares_within_0.3_eV_of_the_conduction_band_bottom_percent": {"Sn 5p": 72, "Cl 3p": 8, "Ag 4d": 1, "the rest": 19}, "shares_of_the_highest_filled_state_percent": {"Cl 3p": 55, "Ag 4d": 27, "Sn 5s": 17, "the rest": 1}, "shares_of_the_lowest_empty_state_percent": {"Sn 5p": 72, "Cl 3p": 6, "Ag 4d": 1, "Sn 5s": 1, "the rest": 20}}, "ground_state": {"method": "r²SCAN+rVV10", "program": "our DFT code", "energy_above_hull_meV_per_atom": 43, "magnetic_order": "none"}, "notes_on_the_results": {"notes": ["Part of Sn 5p lies far down, among the s bands, which pull its lower mark down to −15.2 eV, and can pull its centre too, which comes out at −5.32 eV, so neither is given as a value."]}, "run_times": {"this_property": ["Our DFT code, r²SCAN+rVV10 single point with density of states (14 atoms, 4×4×4 k-mesh, 9×9×9 k-mesh for the density of states): 18 s on 16 vCPUs (Intel Xeon)."]}}